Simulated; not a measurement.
{"formula": "C11H10Br2N4", "space_group": "C2/c", "property": "spin–orbit splittings at the band edges", "method": {"name": "r²SCAN with spin–orbit coupling", "program": "dft", "known_error": "In our tests on 11 semiconductors with no atom heavier than tellurium, r²SCAN's split-off energies were typically 5% under the measured ones (in Carrier and Wei, arXiv:cond-mat/0403409), while its gaps are usually too narrow, and its spin splittings have had only one test against measurement (Sakano et al., arXiv:1205.3005)."}, "notes": ["The bands, and so the gap, were made self-consistent with spin–orbit coupling, with no atom moved.", "The crystal has an inversion, which with time reversal keeps every level twofold, so no band's spins are split.", "Coordinates of k are in the reciprocal axes of the conventional cell.", "The remaining notes are on the crystal's structure and ground state.", "In a crystal of molecules, the gap in r²SCAN+rVV10 was typically 35 to 45% narrower than by G₀W₀ in our tests."], "values": {"r²SCAN_gap_without_the_coupling_eV": 3.01, "r²SCAN_gap_with_the_coupling_eV": 3.01, "valence_top_at": "zone-boundary point k = (0.5, 0.5, 0)", "conduction_bottom_at": "zone-boundary point k = (0.5, 0.5, 0)", "valence_spin_splitting_meV": 0, "valence_spin_splitting_coefficient_α_eV_Å": 0, "conduction_spin_splitting_meV": 0, "conduction_spin_splitting_coefficient_α_eV_Å": 0}, "structure": {"cell": {"a": 26.564, "b": 3.938, "c": 11.923, "beta": 106.47}, "sites": [["C", "4e", 0, 0.2366, 0.25], ["C", "8f", 0.059, 0.0973, 0.9092], ["C", "8f", 0.0994, 0.1286, 0.8543], ["C", "8f", 0.1109, 0.3536, 0.0763], ["C", "8f", 0.1466, 0.2736, 0.9153], ["C", "8f", 0.1524, 0.3889, 0.0286], ["H", "8f", 0.0128, 0.0867, 0.0916], ["H", "8f", 0.033, 0.4015, 0.249], ["H", "8f", 0.0935, 0.0405, 0.7654], ["H", "8f", 0.1145, 0.4425, 0.1646], ["H", "8f", 0.1785, 0.2967, 0.8758], ["N", "8f", 0.0114, 0.0411, 0.3564], ["N", "8f", 0.0655, 0.2109, 0.019], ["Br", "8f", 0.2153, 0.4128, 0.621]], "relaxed_in": "r²SCAN+rVV10", "starting_structure": "a measured one from the Crystallography Open Database"}, "ground_state": {"method": "r²SCAN+rVV10", "program": "dft", "energy_above_hull_meV_per_atom": 301, "magnetic_order": "none"}, "notes_on_the_results": {"notes": ["Without the coupling, neither edge is a threefold level that lies clear of the other bands, so no split-off energy is given."]}, "run_times": {"this_property": ["r²SCAN single point, 2 runs (54 atoms): 8 s (20 k-points) and 33 s (80 k-points) on 16 vCPUs.", "r²SCAN single point with band energies, 2 runs (54 atoms, 20 k-points): 10 s (bands at 15 k-points) and 19 s (bands at 62 k-points) on 16 vCPUs (AMD EPYC).", "r²SCAN+SOC single point with band energies (54 atoms, 20 k-points, with a search for the band edges over many further k-points): 24 s on 16 vCPUs (AMD EPYC).", "Together these used 25 vCPU-minutes."]}}